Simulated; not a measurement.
{"formula": "Tl3PbZn2F9", "space_group": "P-3m1", "property": "effective masses", "method": {"name": "r²SCAN without spin–orbit coupling or phonons, as the bare bands' conductivity masses, averaged over each edge's carriers at 300 K", "program": "The DFT code and BoltzTraP2 26.3.1", "known_error": "Without spin–orbit coupling, masses in compounds of Tl, Pb, Bi, Po or At can be far off, and in our tests on two lead chalcogenides were about four times the measured ones or more."}, "notes": ["A carrier's mass is the harmonic mean over directions.", "The distance to the next band is the least at one k-point, among the states within 0.1 eV of the edge.", "Spin–orbit coupling on its heavy atoms can change the masses markedly.", "Coordinates of k are in the reciprocal axes of the conventional cell.", "The remaining notes are on the crystal's structure and ground state.", "Without spin–orbit coupling, the gap in r²SCAN of a halide of Tl or Pb is typically about 10% too narrow.", "With spin–orbit coupling a gap in r²SCAN is usually too narrow, so it needn't be nearer the real one than the gap without."], "structure": {"cell": {"a": 6, "c": 7.836}, "sites": [["Tl", "1a", 0, 0, 0], ["Tl", "2d", "1/3", "2/3", 0.2877], ["Pb", "1b", 0, 0, 0.5], ["Zn", "2d", "1/3", "2/3", 0.8476], ["F", "3e", 0.5, 0, 0], ["F", "6i", 0.175, 0.825, 0.7045]], "relaxed_in": "r²SCAN", "starting_structure": "a calculated one from the Alexandria database"}, "values": {"electron_mass_mₑ": 0.97, "electron_masses_by_direction_mₑ": {"in the ab plane": 1.0, "along c": 0.89}, "electron_density_of_states_mass_mₑ": 2.4, "effective_density_of_conduction_states_at_300_K_per_cm3": 9.3e+19, "conduction_bottom_at": "near k = (0.34, 0.31, 0.5)", "distance_to_the_next_conduction_band_eV": 0.0, "hole_mass_mₑ": 1.3, "hole_masses_by_direction_mₑ": {"in the ab plane": 1.4, "along c": 1.2}, "hole_density_of_states_mass_mₑ": 2.0, "effective_density_of_valence_states_at_300_K_per_cm3": 7.1e+19, "valence_top_at": "near k = (0.34, 0.31, 0.5)", "distance_to_the_next_valence_band_eV": 0.43}, "ground_state": {"method": "r²SCAN", "program": "dft", "energy_above_hull_meV_per_atom": 26, "magnetic_order": "none"}, "run_times": {"this_property": ["r²SCAN single point with band energies, 3 runs (15 atoms, 36 k-points): from 6 s (bands at 1 k-point) to 12 s (bands at 38 k-points) on 4 vCPUs (Intel Xeon), summing to 27 s.", "r²SCAN single point with band energies, 4 runs (15 atoms, 36 k-points): from 13 s (bands at 252 k-points) to 19 s (bands at 320 k-points) on 16 vCPUs (Intel Xeon), summing to 63 s.", "BoltzTraP2, band interpolation and Boltzmann transport (15 atoms, 3 bands, 443 irreducible k-points): 11 s on 4 vCPUs (AMD EPYC).", "Together these used 19 vCPU-minutes."]}}